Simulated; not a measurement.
{"what": "Modifying a surface, as before an etch: added HF, on hydroxylated monoclinic HfO₂(-111), with 2.3 terminal OH and 2.3 bridging OH per nm²", "coverage": "8 HF molecules in the cell, which is 6.1 per nm², or 8/3 for each (1×1) cell of the unreconstructed face", "series": "The coverage changes, through 1, 2, 4, 6 and 8 in the cell.", "method": "Plane-wave PAW DFT in our DFT code, with a smooth cutoff centred on 570 eV, a Γ-centred 2×2 mesh, a dipole correction, and Gaussian smearing of 0.02 eV, extrapolated to zero. Slabs and gases were relaxed in r²SCAN+rVV10. RPBE, rev-vdW-DF2 and HSE06 are single points on the r²SCAN+rVV10 structures and lattice, and of those only rev-vdW-DF2 has dispersion. The cell keeps the untreated lattice, so a modified layer can be strained. Energies have no zero-point, thermal or spin–orbit terms, and none is a barrier. Each slab's energy had a search for lower electronic states, spin-polarised ones included (a lighter one in HSE06). Each gas is the lowest of a few shapes, in each functional's own lowest spin, which needn't be the measured ground state.", "starting_surface": "Hf₃₆H₁₂O₇₈, over 131.0 Å². The slab was cut from the bulk crystal, with 3 trilayers, of which the lowest is held. Water was split on it, at places that were sought with the learned potential PET-MAD and ranked in r²SCAN+rVV10. Its back has the same ending, which is held too. A terminal OH can lean over to bridge two Hf at almost no change of energy, so an adsorbate can move it. On the like face of ZrO₂ every OH is bridging.", "search": "Basin hopping with short anneals, on the learned potentials PET-MAD-XS and PET-MAD-S (1.6), which have no spin, tried 15,657 structures, with the added atoms on the surface, in its bonds and beneath it. From the lowest, 400 more were tried on another learned potential. The lowest structures on like materials and with other added elements were also tried here, first on a learned potential. The surface's own atoms could move, but none was added or lost. A structure didn't count if a molecule had come off (but for a hydride that hydrogen bonds hold), if two like added atoms had bonded, if one lay among the held atoms, or if it stood over 6 Å above the starting top. DFT calculated 20 of them and relaxed 16, with PET-MAD-S choosing the optimiser's steps. The lowest in this cell needn't be the real surface's form, nor one that it can reach.", "known_errors": "This surface's values haven't been checked against measurements. On elemental metals, r²SCAN+rVV10 overbound 14 measured adatoms by a mean 12% of their bonds (0.41 eV), and RPBE erred by 5%. Against nine measured enthalpies of reactions among main-group gases, the bare electronic energies were off by a mean 2% (0.16 eV) in r²SCAN+rVV10, 8% in RPBE, 5% in rev-vdW-DF2 and 2% in HSE06. Against four of tungsten's fluorides, which also lack spin–orbit coupling, r²SCAN+rVV10 overbound by a mean 7% (0.9 eV). Removal energies haven't been checked against measurements, and aren't etch rates. They can jump by several eV between coverages, with how well the hole heals. Of about 1,600 whose remaining atoms another calculation also reached, a fifth were over 10% lower with the rest in its lowest known form. RPBE's removal energies can be far below the others'. In one test each on Si, TiN and HfO₂, relaxing the slabs in RPBE at its own volume raised them by 1, 5 and 19% (up to 0.65 eV), which closed under a fifth of that difference. A second search, twice as hard and from another seed, ended over 0.05 eV a cell above or below the first in 3 of 78 plain overlayers, and in 33 of 76 rebuilt layers. Those 33 differed by a median 3% of the mean reaction energy (0.04 eV), and four by over 10%. On the same structures and one k-point, VASP differed from our DFT code by a mean 0.7% in both 173 reaction energies (0.01 eV) and 100 removal energies (0.03 eV). Lower structures can still have been missed. A rebuilt layer's shift of levels depends on the structure that its search ended in, which all the methods share. In 76 such layers a second search moved it by a mean 22% (0.24 eV) in r²SCAN+rVV10, and by up to 2 eV, with a change of sign. It moved 78 plain overlayers' shifts by a mean 4%, and seven of those by 0.05 to 0.5 eV.", "lowest_structure_in_r²SCAN+rVV10": "Back bonds broken in the cell: 6 (4 of them to the starting surface's bridging OH, NHₓ or F). Added atoms that lie beneath a neighbour, other than H on N, O or a halogen: 0. Still whole: 0 of the 8 HF. New bonds among the surface's own atoms: 1 Hf–O. Formed, and still on the surface: 7 H₂O (5 bonded to an atom of the surface).", "reaction_energies_eV (negative is downhill)": [{"reaction": "HF(g) → HF(surface, split or whole)", "mean_from_the_starting_surface": {"r²SCAN+rVV10": -1.67, "RPBE": -1.11, "rev-vdW-DF2": -1.47, "HSE06": -1.41}, "methods_on_its_sign": "they agree", "mean_from_6_to_8_in_the_cell": {"r²SCAN+rVV10": -1.15, "RPBE": -0.77, "rev-vdW-DF2": -1.01, "HSE06": -1.0}}], "taking_off_an_atom": {"about": "The energy to take one atom of the surface into the gas, alone or with ligands from within 5 Å. PET-MAD-S ranked up to 12 unlike atoms that have enough within that reach, mostly with only their own and the nearest others, and DFT relaxed what the easiest of those left behind. That had no further search, so each value is an upper bound on its reaction's energy in this cell. A lone atom was taken from a modified site. Bonds and moves are net changes, since a like atom can drop into the hole. Only these products were tried.", "from_this_surface": [{"leaves_as": "HfF₄(g)", "its_unpaired_electrons_in_r²SCAN+rVV10": 0, "energy_eV": {"r²SCAN+rVV10": 6.66, "RPBE": 3.46, "rev-vdW-DF2": 5.64, "HSE06": 5.44}, "methods_on_the_sign": "they agree", "bonds_cut": {"Hf–F": 6, "Hf–O": 6}, "net_bonds_gained_by_the_rest": {"Hf–O": 2}, "its_ligands": "It had 1 of its 4 ligands, but by the net change it left 1 of those behind, and took 4 from other atoms.", "atoms_tried": 12, "largest_move_of_the_rest_Å": 4.8}, {"leaves_as": "H₂O(g)", "its_unpaired_electrons_in_r²SCAN+rVV10": 0, "energy_eV": {"r²SCAN+rVV10": 0.76, "RPBE": 0.36, "rev-vdW-DF2": 0.69, "HSE06": 0.56}, "methods_on_the_sign": "they agree", "its_ligands": "It had 2 of its 2 ligands already.", "atoms_tried": 12, "largest_move_of_the_rest_Å": 0.79}]}, "the_modified_layer": {"about": "All in r²SCAN+rVV10, as means over each group. For the surface's own atoms, two numbers are the values before and after the modification. Bonds are judged by distance. A back bond joins two of the starting surface's atoms, other than H and terminal groups, and counts as broken once it's 25% longer or another atom has gone into it. ICOHP (more negative for a stronger covalent bond, and not a bond energy) and the bond order ICOBI come from our DFT code's own, still provisional projection, and compare only between bonds of the same elements. Bader's charges are left out where their basins are in doubt. Löwdin's depend on the projection, and show only trends.", "added_atoms": [{"atoms": "4 F, bonded to 1 Hf", "height_over_those_Å": 2.01, "Bader_charge_e": -0.78, "Löwdin_charge_e": -0.51, "F–Hf": {"length_Å": 2.041, "ICOHP_eV": -5.12, "ICOBI": 0.55}}, {"atoms": "3 F, bonded to 2 Hf", "height_over_those_Å": 1.25, "Bader_charge_e": -0.78, "Löwdin_charge_e": -0.47, "F–Hf": {"length_Å": 2.139, "range_Å": [2.05, 2.2], "ICOHP_eV": -3.88, "ICOBI": 0.39}}, {"atoms": "1 F, bonded to 3 Hf", "height_over_those_Å": 0.36, "Bader_charge_e": -0.81, "Löwdin_charge_e": -0.47, "F–Hf": {"length_Å": 2.265, "range_Å": [2.17, 2.33], "ICOHP_eV": -2.75, "ICOBI": 0.26}}, {"atoms": "8 H, bonded to 1 O", "height_over_those_Å": 0.04, "Bader_charge_e": 0.65, "Löwdin_charge_e": 0.42, "H–O": {"length_Å": 0.985, "ICOHP_eV": -9.03, "ICOBI": 0.72}}], "lowest_and_highest_added_atom_over_the_starting_top_Å": [-2.05, 0.89], "mean_distance_to_the_nearest_like_added_atom_Å": {"H": 2.72, "F": 3.03}, "the_surface's_atoms": [{"atoms": "7 Hf, bonded to 1 F of the added atoms", "rise_Å": -0.05, "Bader_charge_e": [2.72, 2.74], "change_of_Löwdin_charge_e": 0.0, "back_bonds_an_atom": {"before": 6.4, "kept": 6.0, "broken": 0.4}, "kept_back_bonds": {"to": "O", "length_Å": [2.149, 2.134], "ICOHP_eV": [-4.4, -4.52], "ICOBI": [0.535, 0.535]}}, {"atoms": "3 Hf, bonded to 2 F of the added atoms", "rise_Å": 0.04, "Bader_charge_e": [2.72, 2.77], "change_of_Löwdin_charge_e": 0.04, "back_bonds_an_atom": {"before": 6.0, "kept": 5.0, "broken": 1.0}, "kept_back_bonds": {"to": "O", "length_Å": [2.129, 2.112], "ICOHP_eV": [-4.64, -4.8], "ICOBI": [0.563, 0.575]}}, {"atoms": "4 O, bonded to 1 H of the added atoms", "rise_Å": 0.92, "Bader_charge_e": [-1.31, -1.24], "change_of_Löwdin_charge_e": 0.06, "back_bonds_an_atom": {"before": 1.5, "kept": 0.5, "broken": 1.0, "new": {"Hf": 0.2}}, "kept_back_bonds": {"to": "Hf", "length_Å": [2.123, 2.253], "ICOHP_eV": [-4.67, -3.41], "ICOBI": [0.574, 0.389]}}, {"atoms": "2 lifted O, bonded to 1 H of the added atoms", "rise_Å": 1.72, "Bader_charge_e": [-1.25, -1.2], "change_of_Löwdin_charge_e": 0.06}, {"atoms": "1 lifted O, bonded to 2 H of the added atoms", "rise_Å": 1.65, "Bader_charge_e": [-1.38, -1.29], "change_of_Löwdin_charge_e": 0.09, "back_bonds_an_atom": {"before": 3.0, "kept": 1.0, "broken": 2.0}, "kept_back_bonds": {"to": "Hf", "length_Å": [2.163, 2.27], "ICOHP_eV": [-4.63, -3.33], "ICOBI": [0.599, 0.363]}}], "broken_back_bonds_in_the_cell": 6, "held_by_hydrogen_bonds_alone": {"H₂O": 2}}, "levels_eV": {"about": "The edges are the highest filled and lowest empty levels on the mesh, from the vacuum over the top face. The whole slab's are often states of its untreated back. They are a thin slab's, which may be surface states, and aren't the bulk's ionisation energy or electron affinity.", "edges": {"r²SCAN+rVV10": {"before": {"whole_slab": [-7.01, -2.14]}, "after": {"whole_slab": [-7.19, -2.32]}}, "HSE06": {"before": {"whole_slab": [-7.74, -1.76]}, "after": {"whole_slab": [-7.97, -1.97]}}}, "rise_of_the_vacuum_level_over_the_held_atoms'_potential": {"r²SCAN+rVV10": 0.19, "RPBE": 0.18, "rev-vdW-DF2": 0.16, "HSE06": 0.24}}, "other_structures": {"others_that_r²SCAN+rVV10_relaxed_to_within_0.01_to_0.2_eV_a_cell": 6, "some_with_other_sites_or_bonds (which needn't be the next lowest)": [{"r²SCAN+rVV10_energy_above_this_one_eV_a_cell": 0.3, "added_atoms": "8 H bonded to 1 O; 4 F bonded to 2 Hf; 2 F bonded to 1 Hf; 1 F bonded to 3 Hf; 1 F held by hydrogen bonds alone. Broken bonds of the surface's own: 5."}, {"r²SCAN+rVV10_energy_above_this_one_eV_a_cell": 0.82, "added_atoms": "8 F bonded to 1 Hf; 8 H bonded to 1 O. Broken bonds of the surface's own: 0."}]}, "structure": {"about": "Relaxed in r²SCAN+rVV10, in Cartesian Å, and without its 72 deepest atoms.", "cell": [[11.87, 0.0, 0.0], [-4.945, 11.033, 0.0], [0.0, 0.0, 31.0]], "added": ["H 4.39 5.81 14.17", "H 4.17 8.55 14.07", "H 5.08 10.26 13.68", "H -2.12 10.36 13.30", "H 9.17 2.95 13.27", "H 5.95 3.04 13.24", "F 4.76 7.21 13.22", "H 6.60 10.45 13.18", "H 0.42 6.59 13.13", "F 1.88 5.93 12.74", "F -3.61 9.84 12.73", "F 7.74 2.38 12.66", "F 1.10 9.92 12.04", "F 0.43 2.59 12.03", "F 6.77 6.21 12.02", "F 9.72 1.54 11.24"], "others": ["O 3.97 9.43 14.47", "O 3.90 5.01 14.44", "H 3.12 9.67 14.08", "H 3.06 5.15 13.98", "H 4.62 3.90 13.67", "H 3.61 0.64 13.63", "H 10.61 2.40 13.50", "O -1.22 10.76 13.32", "H -0.34 7.95 13.31", "O 10.12 3.20 13.24", "O 5.00 3.15 13.09", "O -0.47 7.02 13.07", "O 5.69 10.77 13.06", "O 3.88 9.02 11.51", "O -2.36 5.38 11.50", "O 3.20 1.67 11.50", "O -1.56 8.94 11.32", "O 4.03 5.24 11.32", "Hf 4.98 7.17 11.22", "Hf -0.65 10.87 11.12", "Hf -1.23 3.64 11.11", "O 5.65 1.39 11.01", "O 6.34 8.74 10.99", "O 0.07 5.11 10.96", "Hf 4.45 3.25 10.92", "Hf -1.12 6.95 10.88", "Hf 5.19 10.47 10.86", "Hf -3.59 9.35 10.73", "Hf 2.04 5.69 10.72", "O 0.90 7.51 10.69", "O 0.22 0.13 10.69", "Hf 7.51 2.00 10.67", "O 6.46 3.81 10.66", "Hf 7.74 5.38 10.42", "Hf 2.14 9.06 10.41", "Hf 1.47 1.71 10.40", "O 8.07 0.04 10.13", "O 2.39 3.69 10.11", "O -3.19 7.38 10.10", "O 8.88 3.52 9.93", "O 3.27 7.24 9.90", "O -2.35 10.91 9.88", "O 6.03 6.35 9.59", "O -0.26 2.69 9.58", "O 0.43 10.06 9.58", "O 4.49 2.88 8.89", "O -1.09 6.59 8.87", "O 5.17 10.22 8.86", "O -3.97 9.32 8.53", "O 7.23 1.96 8.53", "O 1.64 5.64 8.52", "O 2.44 9.17 8.33", "O 8.06 5.47 8.32", "O 1.76 1.80 8.32"]}, "beyond_DFT": {"method": "The RPA is exact exchange and the random-phase approximation's correlation on PBEsol's orbitals, in our DFT code, as single points without spin on the r²SCAN+rVV10 structures, and rSE adds renormalised single excitations. The slabs have one shifted k-point, or 2×2 where that needed a large correction, and 10 Å or more of vacuum, and the response a cutoff of 200 eV, with our DFT code's own corrections for the mesh and that cutoff. A 2×2 mesh moved three such energies by at most 2%, and six with large corrections by 1 to 22% (about 0.02 eV at most). 400 eV moved three on Si(100) by about 1%. These values haven't been checked against measurements.", "k_mesh": "1×1", "reaction": "HF(g) → HF(surface, split or whole)", "mean_from_the_starting_surface_eV": {"RPA": -1.46, "RPA+rSE": -1.61}, "doubts": ["rSE may overbind on a metal with an empty d shell: against 13 measured adsorptions on TiO₂ it did so by a mean 29% (0.23 eV), where the plain RPA erred by 8%."]}, "run_times": ["r²SCAN+rVV10 relaxation of the starting surface in our DFT code, with other functionals' single points (126 atoms): 916 s on 16 vCPUs (AMD EPYC).", "r²SCAN+rVV10 relaxations of a gas in our DFT code, with other functionals' single points, 3 runs (2 to 5 atoms): 202 to 1,851 s each on 8 vCPUs (AMD EPYC).", "relaxations with the treatment undone, on the learned potential PET-MAD-S (1.6): 49 s on 16 vCPUs (Intel Xeon).", "HSE06 single points in our DFT code, from r²SCAN+rVV10's states (126 atoms): 82 s on one H100.", "basin hopping on the learned potentials PET-MAD-XS and PET-MAD-S (1.6), 2 runs (142 atoms): 3,855 to 7,121 s each on 16 vCPUs (AMD EPYC, Intel Xeon).", "random changes to structures, with no calculation, 2 runs: 10 to 13 s each on 4 vCPUs (AMD EPYC, Intel Xeon).", "relaxations with a learned potential, and not DFT, 5 runs (142 atoms): 2 to 33 s each on one shared H100.", "r²SCAN+rVV10 relaxations of a coverage's candidates in our DFT code, with other functionals' single points (142 atoms): 7,143 s on 16 vCPUs (Intel Xeon).", "r²SCAN+rVV10 relaxations of the surfaces that products leave behind, in our DFT code, with other functionals' single points (137 atoms): 2,321 s on 16 vCPUs (AMD EPYC).", "HSE06 single points in our DFT code, from r²SCAN+rVV10's states (142 atoms): 160 s on one H200.", "the RPA on PBEsol's orbitals, in our DFT code, 3 runs (2 to 142 atoms): 10 to 75 s each on one H200."]}